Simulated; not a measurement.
{"formula": "Ca2Ga3Al", "space_group": "Fmmm", "property": "plasma frequency and Fermi velocity", "method": {"name": "r²SCAN", "program": "The DFT code and BoltzTraP2 26.3.1", "known_error": "In our tests on 28 metals, its plasma frequencies missed the measured ones by 13% in the median and were mostly too high, most of all in the magnets Fe and FeSn, at 1.7 and 2.6 times the measured."}, "notes": ["BoltzTraP2 interpolated the bands from 2293 irreducible k-points. The sums over the Fermi surface are at 300 K, without spin–orbit coupling. The plasma frequency is Drude's, unscreened. All electrons are taken to have one mean free path λ, which isn't calculated. Correlations that make electrons heavier are left out."], "caution": "The crystal's structure or ground state is in some doubt; see the notes after the results.", "values": {"plasma_frequency_eV": 4.15, "rms_fermi_velocity_1e5_m_per_s": 5.75, "resistivity_times_mean_free_path_1e-16_ohm_m2": 17.5, "lowest_plasma_frequency_eV": 3.72, "highest_plasma_frequency_eV": 4.67, "resistivity_times_mean_free_path_along_best_axis_1e-16_ohm_m2": 13.3, "resistivity_times_mean_free_path_along_worst_axis_1e-16_ohm_m2": 22.4}, "structure": {"cell": {"a": 8.718, "b": 8.595, "c": 14.867}, "sites": [["Ca", "8f", 0.25, 0.25, 0.25], ["Ca", "8g", 0.2462, 0, 0], ["Ga", "8i", 0, 0, 0.1658], ["Ga", "16m", 0, 0.2511, 0.4172], ["Al", "8i", 0, 0, 0.3338]], "relaxed_in": "r²SCAN", "starting_structure": "a calculated one from the Alexandria database"}, "ground_state": {"method": "r²SCAN", "program": "dft", "energy_above_hull_meV_per_atom": 36, "magnetic_order": "none"}, "notes_on_the_results": {"notes": ["The plasma frequency is 4.67 eV along a, 4.01 along b and 3.72 along c, with a root mean square of 4.15. On their own k-mesh, these sums have 0.46 states per eV and atom at the Fermi level.", "The resistivity times λ is 13.3 × 10⁻¹⁶ Ω m² along a, 19.3 along b and 22.4 along c, with a harmonic mean of 17.5.", "The remaining notes are on the crystal's structure and ground state.", "Another structure of this formula, one from Alexandria in space group Cm, lies 18 meV per atom below the crystal."]}, "run_times": {"this_property": ["r²SCAN single point with band energies, 9 runs (12 atoms, 192 k-points): from 10 s (bands at 54 k-points) to 2.0 min (bands at 2,293 k-points) on 16 vCPUs, summing to 5.5 min.", "BoltzTraP2, band interpolation and Boltzmann transport, 5 runs (12 atoms, 7 bands): from 4 s (54 irreducible k-points) to 29 s (2,293 irreducible k-points) on 4 vCPUs (Intel Xeon), summing to 53 s.", "Together these used 92 vCPU-minutes."]}}